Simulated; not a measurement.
{"formula": "Cu2InGaSe4", "space_group": "I-4", "property": "Raman spectrum", "method": {"name": "harmonic modes at Γ, from force constants, Born charges and Raman tensors by perturbation theory in r²SCAN, with Placzek's formula for a powder's areas at 532 nm and 300 K, off resonance", "program": "The DFT code, with our own scripts for the modes, their symmetries and their areas", "known_error": "In our tests on 40 insulators, half of 110 measured Raman lines were met within 1.4%, and nine in ten within 7%."}, "notes": ["Strongest means of largest area. Widths aren't calculated, and a narrow line may stand taller.", "Only a few kinds of bond are examined in naming a mode's motion, so it may also stretch others.", "Copper's filled 3d levels lie too high in r²SCAN, which often makes the gap far too narrow, so the electrons' response may be several times too large.", "Stability away from Γ wasn't calculated.", "The remaining notes are on the crystal's structure and ground state.", "r²SCAN puts Cu's and Ag's filled d levels too high, so such a compound's gap is typically 0.6 to 1.1 eV too narrow, and can close."], "caution": "Some of these results are doubtful; see the notes after them.", "values": {"lines_allowed_by_symmetry": 15, "strongest_line_cm-1": null, "strongest_line_percent_of_area": null, "strongest_line_efficiency_1e-9_per_cm_per_sr": null, "total_efficiency_1e-9_per_cm_per_sr": null, "lines": [{"frequency_cm-1": 61, "symmetry": "E", "area_percent_of_strongest": null, "kinetic_energy_and_motion": "Cu 48%, Se 35%"}, {"frequency_cm-1": 73, "symmetry": "B", "area_percent_of_strongest": null, "kinetic_energy_and_motion": "Cu 37%, In 30%, Se 27%"}, {"frequency_cm-1": 83, "symmetry": "E", "area_percent_of_strongest": null, "kinetic_energy_and_motion": "Se 33%, In 24%, Cu 23%"}, {"frequency_cm-1": 86, "symmetry": "B", "area_percent_of_strongest": null, "kinetic_energy_and_motion": "Cu 48%, Se 27%, Ga 17%"}, {"frequency_cm-1": 143, "symmetry": "E", "area_percent_of_strongest": null, "kinetic_energy_and_motion": "Cu 73%; stretches Cu–Se"}, {"frequency_cm-1": 161, "symmetry": "B", "area_percent_of_strongest": null, "kinetic_energy_and_motion": "Cu 52%, Se 19%; stretches Cu–Se"}, {"frequency_cm-1": 174, "symmetry": "A", "area_percent_of_strongest": null, "kinetic_energy_and_motion": "Se 100%"}, {"frequency_cm-1": 177, "symmetry": "A", "area_percent_of_strongest": null, "kinetic_energy_and_motion": "Se 100%"}, {"frequency_cm-1": 181, "symmetry": "B", "area_percent_of_strongest": null, "kinetic_energy_and_motion": "Se 55%, Cu 37%; stretches Cu–Se"}, {"frequency_cm-1": 183, "symmetry": "E", "area_percent_of_strongest": null, "kinetic_energy_and_motion": "Se 62%, Cu 35%; stretches Cu–Se"}, {"frequency_cm-1": 194, "symmetry": "A", "area_percent_of_strongest": null, "kinetic_energy_and_motion": "Se 100%"}, {"frequency_cm-1": 208, "symmetry": "E", "area_percent_of_strongest": null, "kinetic_energy_and_motion": "Se 63%, In 35%"}, {"frequency_cm-1": 221, "symmetry": "B", "area_percent_of_strongest": null, "kinetic_energy_and_motion": "Se 73%, In 20%"}, {"frequency_cm-1": 232, "symmetry": "E", "area_percent_of_strongest": null, "kinetic_energy_and_motion": "Ga 55%, Se 45%; stretches Ga–Se"}, {"frequency_cm-1": 232, "symmetry": "B", "area_percent_of_strongest": null, "kinetic_energy_and_motion": "Se 49%, Ga 48%; stretches Ga–Se"}], "optical_modes_by_where_symmetry_allows_them": {"Raman": "3A", "Raman and infrared": "6B + 6E"}, "mean_electronic_permittivity": 10.59}, "structure": {"cell": {"a": 5.702, "c": 11.402}, "sites": [["Cu", "2a", 0, 0, 0], ["Cu", "2c", 0, 0.5, 0.25], ["In", "2b", 0, 0, 0.5], ["Ga", "2d", 0, 0.5, 0.75], ["Se", "8g", 0.2337, 0.2356, 0.1309]], "relaxed_in": "r²SCAN", "starting_structure": "a calculated one from the Materials Project"}, "ground_state": {"method": "r²SCAN", "program": "dft", "energy_above_hull_meV_per_atom": 4, "magnetic_order": "none"}, "notes_on_the_results": {"notes": ["In r²SCAN the least direct gap is only 0.31 eV, under our limit of 0.7 eV, below which a response of third order depends strongly on the gap, and may not be converged. So the lines' areas are unsettled, and nothing that rests on them counts as a value.", "By the unsettled areas, the line of largest area, at 177 cm⁻¹ and of symmetry A, has an efficiency of 43977 × 10⁻⁹ per cm and steradian, and 57% of the area of all the transverse lines. Together, they have 76866 × 10⁻⁹ per cm and steradian.", "In the vibration at 177 cm⁻¹, with the largest move of an atom taken as 0.1 Å, the first-order changes of length include +0.01 to +0.08 Å for Cu–Se (2.41 to 2.43 Å long), −0.03 Å for Ga–Se (2.44 Å long) and −0.07 Å for In–Se (2.61 Å long).", "With a least direct gap of only 0.31 eV in r²SCAN, the Raman strengths are rough, and in our test a gap of 1.2 eV gave ZnO the wrong strongest line. They grow fast as a gap narrows, so any error in the gap shows in them, and a laser of 2.33 eV that is near the real gap, or above it, gives other strengths, by resonance.", "Polar modes are given at their transverse frequencies, with only the Raman area that is scattered within about 15 cm⁻¹ of those. Their longitudinal and oblique waves scatter at other frequencies, up to 244 cm⁻¹, and are left out of the lines, the total and the shares."]}, "run_times": {"this_property": ["r²SCAN DFPT Γ-point phonons, permittivity and Born charges with their ground state (8 atoms, 200 k-points, 10×10×10 k-mesh for the density and further k-points of its own for the field's response): 2.6 min on 16 vCPUs (AMD EPYC).", "r²SCAN DFPT Raman tensors and χ⁽²⁾ with their ground state (8 atoms, 4×4×4 k-mesh, 8×8×8 k-mesh for the density and further k-points of its own for the field's response): 7.1 min on 16 vCPUs (AMD EPYC).", "Together these used 2.6 vCPU-hours."]}}